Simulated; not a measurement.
{"formula": "Cr2TiTe6", "space_group": "C2/m", "property": "magnetic moments under pressure", "method": {"name": "r²SCAN+rVV10, from cells of slightly less and more volume with the shape and atoms relaxed, at 0 K", "program": "dft", "known_error": "In our tests of r²SCAN on three strongly magnetic metals, the net moment's fall with pressure was within 12% of the measured one in two of them, but three times too small in YFe₂, and in 29 crystals whose d ln m/d ln V was 1 or more, another meta-GGA found no magnetic order in half, and typically differed by a factor of two in the rest."}, "notes": ["Its molecules, chains or layers are only weakly bound to one another, so the modulus, and any slope per GPa, is rough.", "The values leave out spin–orbit coupling.", "The remaining notes are on the crystal's structure and ground state.", "r²SCAN+rVV10 can give a metal moments that are too large, or that the real one lacks, and can choose the wrong order."], "structure": {"cell": {"a": 13.484, "b": 3.772, "c": 10.883, "beta": 118.06}, "sites": [["Cr", "4i", 0.3402, 0, 0.6754], ["Ti", "2a", 0, 0, 0], ["Te", "4i", -0.0013, 0, 0.253], ["Te", "4i", 0.3242, 0, 0.4187], ["Te", "4i", 0.3319, 0, 0.9191]], "relaxed_in": "r²SCAN+rVV10", "starting_structure": "a calculated one from the Alexandria database"}, "values": {"log_moment_slope_with_log_volume": 0.38, "hydrostatic_bulk_modulus_GPa": 31.6}, "ground_state": {"method": "r²SCAN+rVV10", "program": "dft", "energy_above_hull_meV_per_atom": 22, "magnetic_order": "ferromagnetic"}, "notes_on_the_results": {"notes": ["With 2% less and more volume (steps of 0.02 in ln V), and the shape and atoms relaxed, in the same magnetic order, the pressure changes by +0.68 and −0.58 GPa, which is a bulk modulus of 31.6 GPa. Each 1% of volume changes a by 0.55%, b by 0.23% and c by 0.33%, and the angles too.", "The integral of the spin density's size, which is 0.88 μB per atom, changes by −0.79% when squeezed and by +0.74% when stretched, so d ln m/d ln V is 0.38. The net moment changes by −0.007 and +0.008 μB per formula unit."]}, "run_times": {"this_property": ["r²SCAN+rVV10 relaxation in a fixed cell, 9 runs (9 atoms, 400 k-points, spin-polarised): from 40 s (3 steps) to 66 s (4 steps) on 16 vCPUs (AMD EPYC), summing to 7.8 min."]}}